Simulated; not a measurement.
{"material": "YPt₃ on SiGe(110)", "family": "metallic compounds on silicon and germanium", "design": {"semiconductor": "SiGe", "face": "(110)", "contact": "YPt3"}, "name": "YPt₃ on SiGe(110)", "semiconductor": "SiGe", "semiconductor_face": "(110)", "contact": "YPt3", "contact_structure": "relaxed from COD 1537937", "contact_space_group": "Pm-3m", "spin": "none, so any magnetic order is left out", "terminating_element": null, "segregated_element": null, "method": "Periodic cells of alternating semiconductor and contact, each with two interfaces and its own orientation of the contact, which takes the strain. The learned potential PET-MAD chose each cell's endings and arrangement. Our DFT code then relaxed all but the semiconductor's middle in r²SCAN (PAW, 480 eV). A barrier joins r²SCAN's Fermi level to the bulk's HSE06 band edges through the electrostatic potential in that middle, with spin–orbit coupling in the valence edge. It and the interface energy are means of the cell's two interfaces. The interface energy is against the bulk semiconductor and the strained contact, whose strain energy is the learned potential's, at the chemical potentials given, which are in the middle of any range that is left free, and against the pure element for any added atoms. That with no reservoir has each cell at the potentials that favour it least, of those that the two crystals allow. A relaxation has settled once its forces are under 0.12 eV/Å and the next step promises under 0.03 eV, or once they are under 0.35 eV/Å and two steps have gained under 0.03 eV.", "check_against_measurements": {"summary": "This method failed its comparison with measurements on such contacts. Against published barriers of 12 compound contacts on Si and Ge, half of them sputtered nitrides and most with one reading, it was 0.30 eV off (root mean square). The difference between two contacts was 0.36 eV off, which is worse than the 0.26 eV of predicting none, and had the right sign in only 7 of 18 pairs that differ by 0.2 eV or more. Three of the nitrides, including the worst miss, had an amorphous layer at the interface, which the calculation lacks, but it fails without them too. SiGe and interface energies are unchecked. So these values are this method's, and aren't known to be a real contact's.", "properties": {}}, "notes": ["every interface is clean and at 0 K; the search lets the outer 3 to 4 Å of each crystal mix, which for a reactive metal can take up most or all of the contact, as that may be only 11 Å thick", "the search is short and can miss the lowest arrangement, and the barriers have no image lowering or band bending", "the k-mesh is shifted to leave out the zone's centre, so states at a band's very edge aren't sampled; a negative barrier means that the Fermi level lies in the band, and its size is rough", "VASP supplied the band edges' small steps from the k-mesh to the true extrema, and the spin–orbit shift", "SiGe is an ordered crystal, which stands for the alloy with equal parts"], "caution": "Some of these results are doubtful; see the notes after them.", "electron_barrier_eV": 0.81, "hole_barrier_eV": 0.23, "hse06_band_gap_eV": 1.03, "interface_energy_J_per_m2": -0.46, "interface_energy_with_no_reservoir_J_per_m2": -0.03, "values_are": "means over the cells", "cells_without_a_result": 0, "barrier_standard_error_eV": 0.11, "barrier_standard_error_is": "from the difference between a cell's two interfaces", "chemical_potentials_against_the_elements_eV": {"Si": 0.01, "Ge": 0.01, "Y": -2.15, "Pt": -0.71}, "cells": [{"contact_face": "(100)", "contact_strains_percent": [1.5, -4.3], "area_angstrom2": 65.2, "formula": "Ge39Pt44Si42Y12", "electron_barrier_eV": 0.9, "hole_barrier_eV": 0.13, "interface_energy_J_per_m2": -0.41, "rough_electron_barriers_at_the_semiconductors_upper_and_lower_faces_from_the_field_in_its_middle_eV": [0.81, 1.0], "k_mesh": [6, 2, 1], "largest_force_eV_per_angstrom": 0.116, "relaxation_settled": true, "thickest_mixed_layer_angstrom": 3.4, "contact_atoms": 56, "contact_atoms_over_3.6_angstrom_from_the_semiconductors": 25, "structure_from_the_learned_potential": {"lattice_angstrom": [[0.0, 5.545, 0.0], [-11.762, 0.0, 0.0], [1.908, 2.186, 40.762]], "species": ["Pt", "Pt", "Pt", "Pt", "Y", "Y", "Y", "Y", "Si", "Si", "Si", "Pt", "Pt", "Pt", "Pt", "Pt", "Pt", "Si", "Ge", "Ge", "Si", "Pt", "Pt", "Ge", "Pt", "Si", "Si", "Ge", "Ge", "Ge", "Ge", "Ge", "Ge", "Si", "Si", "Si", "Si", "Si", "Si", "Ge", "Ge", "Ge", "Si", "Si", "Si", "Ge", "Ge", "Ge", "Si", "Si", "Si", "Ge", "Ge", "Ge", "Si", "Si", "Si", "Ge", "Ge", "Ge", "Si", "Si", "Si", "Ge", "Ge", "Ge", "Si", "Si", "Si", "Ge", "Ge", "Ge", "Si", "Si", "Si", "Ge", "Ge", "Ge", "Si", "Ge", "Ge", "Ge", "Si", "Si", "Si", "Ge", "Si", "Ge", "Ge", "Ge", "Ge", "Pt", "Ge", "Pt", "Si", "Pt", "Si", "Pt", "Pt", "Pt", "Pt", "Si", "Si", "Si", "Si", "Y", "Y", "Y", "Y", "Pt", "Pt", "Pt", "Pt", "Pt", "Pt", "Pt", "Pt", "Pt", "Pt", "Pt", "Pt", "Pt", "Pt", "Pt", "Pt", "Y", "Y", "Y", "Y", "Pt", "Pt", "Pt", "Pt", "Pt", "Pt", "Pt", "Pt"], "cartesian_positions_angstrom": [[-7.714, 2.368, -16.794], [-1.821, 2.284, -16.552], [-10.586, 5.096, -16.413], [-4.799, 5.092, -16.377], [-7.679, 5.15, -16.366], [-1.801, 5.045, -16.189], [-10.667, 2.344, -16.132], [-4.743, 2.344, -16.13], [-7.754, 2.263, -14.571], [-9.769, 4.713, -14.15], [-5.622, 4.654, -14.038], [-1.809, 2.616, -13.993], [-3.659, 0.402, -13.952], [-11.698, 0.462, -13.897], [-7.679, 0.188, -13.358], [-5.79, 2.381, -13.282], [-9.67, 2.457, -13.2], [-1.797, 4.807, -13.142], [-3.592, 2.158, -12.188], [-0.092, 2.17, -12.072], [-8.835, 4.123, -11.796], [-5.24, 0.298, -11.497], [-10.202, 0.365, -11.364], [-6.521, 3.785, -11.28], [-1.872, 3.571, -11.107], [-3.463, 5.14, -10.122], [-0.279, 5.127, -10.088], [-6.459, 1.659, -9.897], [-1.889, 1.384, -9.665], [-8.792, 0.867, -9.44], [-7.969, 4.361, -7.914], [-3.883, 4.16, -7.92], [-11.713, 4.04, -7.924], [-9.687, 2.659, -7.901], [-5.949, 2.918, -7.906], [-1.952, 2.718, -7.729], [0.049, -0.065, -5.942], [-7.848, 0.026, -5.858], [-3.951, -0.003, -5.931], [-1.94, 1.308, -5.827], [-9.797, 1.397, -5.861], [-5.9, 1.448, -5.935], [-9.802, 2.772, -3.921], [-5.881, 2.772, -3.921], [-1.96, 2.772, -3.921], [0.0, 4.158, -3.921], [-7.841, 4.158, -3.921], [-3.921, 4.158, -3.921], [-7.841, 0.0, -1.96], [-3.921, 0.0, -1.96], [0.0, 0.0, -1.96], [-9.802, 1.386, -1.96], [-5.881, 1.386, -1.96], [-1.96, 1.386, -1.96], [-5.881, 2.772, 0.0], [-1.96, 2.772, 0.0], [-9.802, 2.772, 0.0], [-7.841, 4.158, 0.0], [-3.921, 4.158, 0.0], [0.0, 4.158, 0.0], [-3.921, 0.0, 1.96], [0.0, 0.0, 1.96], [-7.841, 0.0, 1.96], [-5.881, 1.386, 1.96], [-1.96, 1.386, 1.96], [-9.802, 1.386, 1.96], [-1.96, 2.772, 3.921], [-9.802, 2.772, 3.921], [-5.881, 2.772, 3.921], [-3.921, 4.158, 3.921], [0.0, 4.158, 3.921], [-7.841, 4.158, 3.921], [-0.013, 0.015, 5.866], [-7.816, 0.0, 5.881], [-3.94, -0.005, 5.893], [-1.967, 1.398, 5.9], [-9.801, 1.374, 5.859], [-5.88, 1.406, 5.931], [-9.783, 2.815, 7.766], [-7.809, 4.138, 7.814], [-3.963, 4.102, 7.826], [-11.748, 4.229, 7.859], [-1.964, 2.807, 7.861], [-5.908, 2.67, 8.014], [-11.727, 0.319, 9.75], [-9.622, 1.615, 9.813], [-3.957, 5.37, 9.85], [-2.088, 1.441, 9.855], [-7.985, 5.304, 9.978], [-5.92, 1.181, 10.067], [-11.411, 3.838, 11.065], [-8.946, 3.481, 11.354], [-3.963, 3.621, 11.619], [-1.695, 2.676, 12.068], [-0.48, 0.59, 12.303], [-5.142, 1.6, 12.521], [-7.12, 2.802, 12.635], [-7.338, 5.185, 13.008], [-2.614, 5.164, 13.095], [-10.823, 2.365, 13.13], [-10.227, 5.188, 13.255], [-5.119, 4.958, 13.795], [-0.549, 4.134, 13.931], [-8.745, 1.495, 13.946], [-3.119, 1.759, 13.969], [-5.841, 1.836, 15.692], [-8.684, 4.459, 15.758], [-11.692, 1.624, 15.822], [-2.858, 4.576, 15.953], [-5.718, 4.605, 16.06], [-11.703, 4.414, 16.167], [-2.889, 1.816, 16.237], [-8.721, 1.712, 16.235], [-1.373, 0.36, 18.108], [-10.211, 3.093, 18.078], [-7.21, 0.361, 18.065], [-4.38, 3.174, 18.116], [-4.355, 0.406, 18.116], [-1.362, 3.123, 18.134], [-10.221, 0.308, 18.056], [-7.209, 3.154, 18.039], [-2.83, 1.764, 20.194], [-11.664, 4.49, 20.216], [-8.741, 1.736, 20.15], [-5.796, 4.556, 20.23], [-2.834, 4.533, 20.181], [-11.658, 1.716, 20.223], [-8.746, 4.507, 20.149], [-5.797, 1.777, 20.221], [-1.376, 0.341, 22.332], [-10.188, 3.098, 22.333], [-7.369, 0.392, 22.26], [-4.226, 3.145, 22.274], [-4.217, 0.398, 22.279], [-1.386, 3.101, 22.338], [-10.196, 0.332, 22.323], [-7.357, 3.14, 22.256]]}, "structure_relaxed_in_r2scan": {"lattice_angstrom": [[0.0, 5.545, 0.0], [-11.762, 0.0, 0.0], [1.927, 2.223, 40.676]], "species": ["Pt", "Pt", "Pt", "Pt", "Y", "Y", "Y", "Y", "Si", "Si", "Si", "Pt", "Pt", "Pt", "Pt", "Pt", "Pt", "Si", "Ge", "Ge", "Si", "Pt", "Pt", "Ge", "Pt", "Si", "Si", "Ge", "Ge", "Ge", "Ge", "Ge", "Ge", "Si", "Si", "Si", "Si", "Si", "Si", "Ge", "Ge", "Ge", "Si", "Si", "Si", "Ge", "Ge", "Ge", "Si", "Si", "Si", "Ge", "Ge", "Ge", "Si", "Si", "Si", "Ge", "Ge", "Ge", "Si", "Si", "Si", "Ge", "Ge", "Ge", "Si", "Si", "Si", "Ge", "Ge", "Ge", "Si", "Si", "Si", "Ge", "Ge", "Ge", "Si", "Ge", "Ge", "Ge", "Si", "Si", "Si", "Ge", "Si", "Ge", "Ge", "Ge", "Ge", "Pt", "Ge", "Pt", "Si", "Pt", "Si", "Pt", "Pt", "Pt", "Pt", "Si", "Si", "Si", "Si", "Y", "Y", "Y", "Y", "Pt", "Pt", "Pt", "Pt", "Pt", "Pt", "Pt", "Pt", "Pt", "Pt", "Pt", "Pt", "Pt", "Pt", "Pt", "Pt", "Y", "Y", "Y", "Y", "Pt", "Pt", "Pt", "Pt", "Pt", "Pt", "Pt", "Pt"], "cartesian_positions_angstrom": [[-7.723, 2.325, -16.78], [-1.856, 2.296, -16.508], [-10.598, 5.08, -16.353], [-4.792, 5.091, -16.342], [-7.683, 5.099, -16.403], [-1.816, 5.063, -16.212], [-10.702, 2.324, -16.17], [-4.761, 2.335, -16.2], [-7.742, 2.148, -14.565], [-9.739, 4.648, -14.149], [-5.594, 4.642, -14.071], [-1.75, 2.639, -13.991], [-3.674, 0.449, -13.95], [-11.659, 0.403, -13.879], [-7.668, 0.144, -13.318], [-5.775, 2.41, -13.296], [-9.636, 2.421, -13.161], [-1.821, 4.818, -13.156], [-3.586, 2.168, -12.17], [-0.106, 2.171, -12.083], [-8.874, 4.114, -11.779], [-5.273, 0.303, -11.515], [-10.215, 0.377, -11.323], [-6.534, 3.776, -11.278], [-1.876, 3.602, -11.122], [-3.476, 5.135, -10.132], [-0.304, 5.122, -10.065], [-6.491, 1.674, -9.9], [-1.908, 1.389, -9.673], [-8.79, 0.838, -9.38], [-7.972, 4.347, -7.892], [-3.888, 4.187, -7.913], [-11.706, 4.046, -7.908], [-9.686, 2.648, -7.877], [-5.94, 2.925, -7.902], [-1.957, 2.757, -7.736], [0.049, -0.06, -5.931], [-7.845, 0.024, -5.844], [-3.946, 0.009, -5.924], [-1.94, 1.322, -5.842], [-9.796, 1.386, -5.843], [-5.905, 1.449, -5.932], [-9.802, 2.772, -3.921], [-5.881, 2.772, -3.921], [-1.96, 2.772, -3.921], [0.0, 4.158, -3.921], [-7.841, 4.158, -3.921], [-3.921, 4.158, -3.921], [-7.841, 0.0, -1.96], [-3.921, 0.0, -1.96], [0.0, 0.0, -1.96], [-9.802, 1.386, -1.96], [-5.881, 1.386, -1.96], [-1.96, 1.386, -1.96], [-5.881, 2.772, 0.0], [-1.96, 2.772, 0.0], [-9.802, 2.772, 0.0], [-7.841, 4.158, 0.0], [-3.921, 4.158, 0.0], [0.0, 4.158, 0.0], [-3.921, 0.0, 1.96], [0.0, 0.0, 1.96], [-7.841, 0.0, 1.96], [-5.881, 1.386, 1.96], [-1.96, 1.386, 1.96], [-9.802, 1.386, 1.96], [-1.96, 2.772, 3.921], [-9.802, 2.772, 3.921], [-5.881, 2.772, 3.921], [-3.921, 4.158, 3.921], [0.0, 4.158, 3.921], [-7.841, 4.158, 3.921], [-0.018, 0.013, 5.857], [-7.822, -0.007, 5.886], [-3.944, -0.003, 5.879], [-1.971, 1.392, 5.896], [-9.804, 1.37, 5.862], [-5.89, 1.396, 5.923], [-9.793, 2.798, 7.773], [-7.825, 4.142, 7.831], [-3.972, 4.096, 7.794], [-11.757, 4.222, 7.845], [-1.979, 2.79, 7.86], [-5.915, 2.66, 7.998], [-11.726, 0.298, 9.738], [-9.653, 1.64, 9.845], [-3.973, 5.367, 9.803], [-2.079, 1.417, 9.864], [-8.008, 5.33, 9.994], [-5.925, 1.187, 10.061], [-11.435, 3.83, 11.109], [-8.96, 3.532, 11.378], [-3.934, 3.632, 11.572], [-1.725, 2.641, 12.095], [-0.472, 0.573, 12.351], [-5.189, 1.665, 12.506], [-7.156, 2.833, 12.634], [-7.324, 5.181, 13.063], [-2.638, 5.113, 13.12], [-10.824, 2.344, 13.162], [-10.26, 5.157, 13.368], [-5.087, 5.048, 13.815], [-0.585, 4.087, 13.939], [-8.773, 1.458, 14.0], [-3.15, 1.709, 13.956], [-5.821, 1.86, 15.775], [-8.683, 4.458, 15.872], [-11.664, 1.643, 15.893], [-2.852, 4.551, 16.034], [-5.732, 4.627, 16.038], [-11.685, 4.431, 16.132], [-2.88, 1.8, 16.206], [-8.689, 1.708, 16.263], [-1.358, 0.378, 18.081], [-10.198, 3.105, 18.073], [-7.178, 0.363, 18.084], [-4.375, 3.172, 18.113], [-4.349, 0.418, 18.108], [-1.339, 3.129, 18.104], [-10.226, 0.318, 18.054], [-7.182, 3.164, 18.043], [-2.812, 1.772, 20.142], [-11.655, 4.508, 20.179], [-8.732, 1.743, 20.129], [-5.781, 4.549, 20.247], [-2.817, 4.541, 20.141], [-11.643, 1.741, 20.189], [-8.741, 4.516, 20.12], [-5.791, 1.769, 20.216], [-1.358, 0.373, 22.263], [-10.189, 3.121, 22.302], [-7.396, 0.387, 22.236], [-4.203, 3.146, 22.223], [-4.178, 0.401, 22.245], [-1.365, 3.128, 22.281], [-10.21, 0.356, 22.278], [-7.378, 3.135, 22.225]]}}, {"contact_face": "(110)", "contact_strains_percent": [-4.3, -4.3], "area_angstrom2": 43.5, "formula": "Ge24Pt29Si26Y10", "electron_barrier_eV": 0.71, "hole_barrier_eV": 0.32, "interface_energy_J_per_m2": -0.5, "rough_electron_barriers_at_the_semiconductors_upper_and_lower_faces_from_the_field_in_its_middle_eV": [0.51, 0.91], "k_mesh": [4, 4, 1], "largest_force_eV_per_angstrom": 0.081, "relaxation_settled": true, "thickest_mixed_layer_angstrom": 1.7, "contact_atoms": 39, "contact_atoms_over_3.6_angstrom_from_the_semiconductors": 20, "structure_from_the_learned_potential": {"lattice_angstrom": [[3.921, 5.545, 0.0], [-3.921, 5.545, 0.0], [-0.714, -2.052, 39.649]], "species": ["Pt", "Pt", "Pt", "Pt", "Pt", "Y", "Pt", "Y", "Si", "Si", "Pt", "Pt", "Pt", "Ge", "Ge", "Si", "Ge", "Ge", "Si", "Si", "Ge", "Si", "Ge", "Si", "Si", "Ge", "Ge", "Si", "Si", "Ge", "Ge", "Si", "Si", "Ge", "Ge", "Si", "Si", "Ge", "Ge", "Si", "Si", "Ge", "Ge", "Si", "Si", "Ge", "Ge", "Si", "Si", "Ge", "Ge", "Ge", "Ge", "Si", "Si", "Si", "Si", "Ge", "Ge", "Pt", "Pt", "Si", "Si", "Y", "Y", "Pt", "Pt", "Pt", "Pt", "Y", "Y", "Pt", "Pt", "Pt", "Pt", "Pt", "Pt", "Y", "Y", "Pt", "Pt", "Pt", "Pt", "Pt", "Pt", "Y", "Y", "Pt", "Pt"], "cartesian_positions_angstrom": [[1.741, 4.183, -16.044], [-2.204, 6.975, -16.038], [-2.238, 4.184, -16.025], [1.695, 6.994, -15.983], [-0.335, 5.577, -14.464], [-0.238, 2.835, -14.488], [3.73, 5.592, -14.428], [-0.278, 8.347, -14.403], [1.692, 6.432, -13.5], [-2.21, 5.044, -13.098], [1.693, 4.206, -12.91], [1.744, 8.285, -12.041], [0.616, 1.314, -11.882], [-0.098, 3.802, -11.373], [-0.561, 8.895, -11.279], [-0.147, 10.975, -10.064], [-1.774, 7.08, -9.948], [1.877, 6.901, -9.896], [-0.036, 5.486, -9.686], [1.934, 8.273, -7.891], [0.043, 9.774, -7.91], [-1.936, 8.338, -7.884], [-0.022, 4.103, -7.766], [-3.909, 5.551, -5.906], [-0.01, 5.544, -5.859], [-1.951, 6.95, -5.902], [1.954, 6.926, -5.894], [-1.96, 8.317, -3.921], [-1.96, 2.772, -3.921], [0.0, 9.703, -3.921], [0.0, 4.158, -3.921], [0.0, 0.0, -1.96], [0.0, 5.545, -1.96], [-1.96, 6.931, -1.96], [1.96, 6.931, -1.96], [-1.96, 8.317, 0.0], [-1.96, 2.772, 0.0], [0.0, 9.703, 0.0], [0.0, 4.158, 0.0], [-3.921, 5.545, 1.96], [0.0, 5.545, 1.96], [-1.96, 6.931, 1.96], [1.96, 6.931, 1.96], [1.96, 2.772, 3.921], [-1.96, 2.772, 3.921], [0.0, 9.703, 3.921], [0.0, 4.158, 3.921], [-3.922, 5.541, 5.887], [-0.001, 5.541, 5.888], [-1.961, 6.93, 5.887], [1.96, 6.93, 5.887], [0.005, 9.701, 7.86], [0.005, 4.157, 7.86], [1.956, 8.307, 7.872], [-1.964, 8.307, 7.872], [-0.03, 11.002, 9.898], [-0.03, 5.457, 9.898], [1.96, 6.983, 9.88], [-1.96, 6.983, 9.88], [-0.964, 9.081, 11.175], [-0.965, 3.536, 11.175], [0.99, 3.536, 12.543], [0.99, 9.081, 12.544], [2.953, 6.3, 12.724], [-0.968, 6.3, 12.724], [0.996, 4.974, 14.385], [-2.924, 4.974, 14.386], [0.987, 2.087, 14.384], [0.987, 7.631, 14.384], [-0.968, 3.528, 15.919], [-0.968, 9.072, 15.919], [-0.967, 6.301, 15.932], [2.954, 6.301, 15.932], [0.992, 2.149, 17.449], [0.993, 7.693, 17.447], [0.993, 4.907, 17.448], [-2.928, 4.906, 17.448], [2.953, 6.3, 19.008], [-0.967, 6.3, 19.006], [-0.964, 3.528, 18.989], [-0.969, 9.074, 18.988], [-2.925, 4.91, 20.524], [0.994, 4.913, 20.546], [0.996, 2.138, 20.54], [0.993, 7.682, 20.537], [-0.964, 9.077, 22.055], [-0.968, 3.519, 22.056], [2.957, 6.299, 22.104], [-0.96, 6.292, 22.098]]}, "structure_relaxed_in_r2scan": {"lattice_angstrom": [[3.921, 5.545, 0.0], [-3.921, 5.545, 0.0], [-0.736, -2.083, 39.607]], "species": ["Pt", "Pt", "Pt", "Pt", "Pt", "Y", "Pt", "Y", "Si", "Si", "Pt", "Pt", "Pt", "Ge", "Ge", "Si", "Ge", "Ge", "Si", "Si", "Ge", "Si", "Ge", "Si", "Si", "Ge", "Ge", "Si", "Si", "Ge", "Ge", "Si", "Si", "Ge", "Ge", "Si", "Si", "Ge", "Ge", "Si", "Si", "Ge", "Ge", "Si", "Si", "Ge", "Ge", "Si", "Si", "Ge", "Ge", "Ge", "Ge", "Si", "Si", "Si", "Si", "Ge", "Ge", "Pt", "Pt", "Si", "Si", "Y", "Y", "Pt", "Pt", "Pt", "Pt", "Y", "Y", "Pt", "Pt", "Pt", "Pt", "Pt", "Pt", "Y", "Y", "Pt", "Pt", "Pt", "Pt", "Pt", "Pt", "Y", "Y", "Pt", "Pt"], "cartesian_positions_angstrom": [[1.769, 4.233, -16.028], [-2.177, 7.006, -16.012], [-2.217, 4.222, -16.0], [1.719, 7.023, -15.984], [-0.322, 5.618, -14.419], [-0.211, 2.88, -14.49], [3.76, 5.641, -14.406], [-0.27, 8.39, -14.409], [1.72, 6.49, -13.504], [-2.188, 5.021, -13.068], [1.694, 4.258, -12.907], [1.726, 8.3, -11.996], [0.579, 1.21, -11.796], [-0.078, 3.763, -11.377], [-0.599, 8.855, -11.308], [-0.285, 10.915, -10.058], [-1.758, 7.11, -9.95], [1.822, 6.908, -9.876], [-0.062, 5.464, -9.676], [1.928, 8.271, -7.872], [0.037, 9.766, -7.9], [-1.938, 8.324, -7.853], [-0.024, 4.087, -7.753], [-3.914, 5.553, -5.896], [-0.007, 5.535, -5.855], [-1.952, 6.94, -5.886], [1.949, 6.922, -5.886], [-1.96, 8.317, -3.921], [-1.96, 2.772, -3.921], [0.0, 9.703, -3.921], [0.0, 4.158, -3.921], [0.0, 0.0, -1.96], [0.0, 5.545, -1.96], [-1.96, 6.931, -1.96], [1.96, 6.931, -1.96], [-1.96, 8.317, 0.0], [-1.96, 2.772, 0.0], [0.0, 9.703, 0.0], [0.0, 4.158, 0.0], [-3.921, 5.545, 1.96], [0.0, 5.545, 1.96], [-1.96, 6.931, 1.96], [1.96, 6.931, 1.96], [1.96, 2.772, 3.921], [-1.96, 2.772, 3.921], [0.0, 9.703, 3.921], [0.0, 4.158, 3.921], [-3.924, 5.543, 5.881], [-0.003, 5.542, 5.88], [-1.961, 6.927, 5.884], [1.959, 6.927, 5.884], [0.005, 9.694, 7.842], [0.004, 4.149, 7.841], [1.959, 8.293, 7.861], [-1.962, 8.295, 7.861], [-0.05, 10.975, 9.905], [-0.047, 5.428, 9.906], [1.974, 6.997, 9.914], [-1.948, 6.997, 9.914], [-0.971, 9.091, 11.15], [-0.967, 3.547, 11.151], [0.98, 3.55, 12.507], [0.98, 9.1, 12.502], [2.96, 6.299, 12.71], [-0.962, 6.295, 12.705], [0.996, 4.98, 14.345], [-2.925, 4.978, 14.347], [1.0, 2.106, 14.338], [0.995, 7.653, 14.331], [-0.963, 3.535, 15.893], [-0.964, 9.084, 15.901], [-0.96, 6.312, 15.95], [2.954, 6.311, 15.95], [0.996, 2.155, 17.425], [0.996, 7.704, 17.428], [0.994, 4.917, 17.425], [-2.92, 4.917, 17.423], [2.954, 6.308, 18.986], [-0.958, 6.307, 18.99], [-0.957, 3.536, 18.962], [-0.974, 9.081, 18.962], [-2.926, 4.917, 20.494], [0.997, 4.924, 20.546], [0.996, 2.15, 20.517], [0.999, 7.689, 20.524], [-0.956, 9.085, 22.026], [-0.972, 3.524, 22.041], [2.971, 6.307, 22.082], [-0.969, 6.298, 22.07]]}}], "notes_on_the_results": {"notes": ["at hole barriers under 0.13 eV the Fermi level is inside r²SCAN's own valence band, whose holes may hold the barrier up", "in all of its cells the two crystals have mixed, so the interface isn't abrupt: the barrier there is that of the mixed layer found, and not of the contact's own crystal and face, and the interface energy includes the heat of that reaction, as far as this thin cell and short search let it go", "the search could add or remove atoms at the chemical potentials given, as if from a reservoir, and the interface energy includes what that gained; had the two crystals been their only source, with pure elements left over, the same cells would give −0.03 J/m², or less if those elements reacted in turn"]}, "run_times": ["structure search with the learned potential PET-MAD, 3 runs (89 to 137 atoms): 607 to 712 s each on 16 vCPUs (AMD EPYC).", "r²SCAN relaxation in our DFT code, 2 runs (89 to 137 atoms): 47 to 133 s each on 16 vCPUs (AMD EPYC, Intel Xeon).", "r²SCAN single point in our DFT code (137 atoms): 565 s on 16 vCPUs (AMD EPYC).", "r²SCAN single point in our DFT code (89 atoms): 103 s on 16 vCPUs (AMD EPYC)."]}